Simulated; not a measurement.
{"formula": "Cu5SiSb", "space_group": "P4/mmm", "property": "relaxed structure and formation energy", "method": {"name": "r²SCAN", "program": "dft", "known_error": "On alloys and other crystals with few anions or none in our tests, it missed measured formation enthalpies by 0.05 eV per atom and volumes by 1.5% on average. Its competing phases and elements may have used any of our builds. Put on one zero, their energies agreed within 0.13 meV per atom in nine of ten, but about one magnetic run in fifty ended in another state."}, "notes": ["A learned potential took the relaxation's first steps, and DFT finished it. No distortion of lower symmetry was looked for, except any that an order of spins or orbitals brings, so the crystal may be unstable against one.", "The values with spin–orbit coupling rest on a further run, with no atom moved. All the others leave it out.", "The hull is built from a list of measured and predicted phases of these elements, in the same method. Most of those were relaxed by a learned potential and then loosely by DFT, which in a few left the potential's cell as it was.", "In our tests the cohesive energies of 22 transition metals missed by 0.4 eV per atom on average, and a compound carries its elements' errors in proportion.", "The states at the Fermi level are averaged over about 0.1 eV.", "A label such as Cu1 counts that element's sites, in the structure's order.", "The formation energy is relative to fcc Cu, diamond Si and rhombohedral Sb.", "Our list of phases has no other structure of this formula, so none was compared."], "values": {"formation_energy_eV_per_atom": 0.043, "energy_above_hull_meV_per_atom": 101, "cohesive_energy_eV_per_atom": 3.77, "band_gap_eV": 0.0, "states_at_fermi_level_per_eV_per_atom": 0.23, "unenhanced_sommerfeld_coefficient_mJ_per_K2_per_mol_of_atoms": 0.53, "density_g_per_cm3": 7.88, "volume_Å3_per_atom": 14.08, "magnetic_order": "none", "formation_energy_with_spin_orbit_eV_per_atom": 0.045, "band_gap_with_spin_orbit_eV": 0.0, "states_at_fermi_level_with_spin_orbit_per_eV_per_atom": 0.23, "dimensions_of_bonding": 3, "is_polar": false, "nearest_neighbours_Å": {"Cu–Si": 2.37, "Cu–Cu": 2.52, "Cu–Sb": 2.69}, "neighbours": {"Cu1": "8 Cu at 2.69 Å and 4 Sb at 2.85 Å", "Cu2": "2 Si at 2.37 Å, 7 Cu (1 at 2.52, 2 at 2.69 and 4 at 2.85 Å) and 2 Sb at 2.69 Å", "Si": "8 Cu at 2.37 Å [cube]", "Sb": "12 Cu (8 at 2.69 and 4 at 2.85 Å) [cuboctahedron]"}, "lowest_mixture_of_other_formulas": [{"formula": "Cu4Si", "space_group": "P2_13", "share_of_atoms": 0.714, "formation_energy_eV_per_atom": -0.081, "structure_is_from": "our own calculations"}, {"formula": "Cu", "share_of_atoms": 0.143}, {"formula": "Sb", "share_of_atoms": 0.143}], "energy_above_that_mixture_meV_per_atom": 101}, "structure": {"cell": {"a": 4.028, "c": 6.073}, "sites": [["Cu", "1a", 0, 0, 0], ["Cu", "4i", 0, 0.5, 0.2928], ["Si", "1b", 0, 0, 0.5], ["Sb", "1c", 0.5, 0.5, 0]], "relaxed_in": "r²SCAN", "before_relaxation": {"source": "a calculated one from the Alexandria database", "space_group": "P4/mmm", "cell": {"a": 4.072, "c": 6.135}, "sites": [["Cu", "1a", 0, 0, 0], ["Cu", "4i", 0, 0.5, 0.2936], ["Si", "1b", 0, 0, 0.5], ["Sb", "1c", 0.5, 0.5, 0]]}}, "notes_on_the_results": {"notes": ["No lower state came from starting with parallel spins."]}, "run_times": {"relaxation_and_ground_state": ["The learned potential PET-MAD, first guess at the structure, which DFT may not use (7 atoms): 13 s on 4 vCPUs (AMD EPYC).", "r²SCAN single point, 5 runs (7 atoms): from 7 s (288 k-points, spin-polarised, light settings) to 15 s (864 k-points) on 4 vCPUs, summing to 52 s.", "r²SCAN relaxation (7 atoms, 384 k-points, 5 steps): 7 s on 4 vCPUs (AMD EPYC).", "r²SCAN single point with band energies (7 atoms, 490 k-points, bands at 209 k-points): 21 s on 4 vCPUs (Intel Xeon).", "r²SCAN single point with density of states (7 atoms, 245 k-points, 1,960-point k-mesh for the density of states): 12 s on 4 vCPUs (Intel Xeon).", "r²SCAN+SOC single point with density of states (7 atoms, 245 k-points, 1,960-point k-mesh for the density of states): 14 s on 16 vCPUs (AMD EPYC).", "Together these used 11 vCPU-minutes."]}}